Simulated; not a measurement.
{"formula": "Mg2NiWO6", "space_group": "R3", "property": "lattice thermal conductivity", "of": {"temperature_K": 300}, "method": {"name": "the phonons' Boltzmann equation with three-phonon, four-phonon and isotope scattering but none by spins, and wave-like tunnelling between branches, on forces from r²SCAN+U", "program": "The DFT code, phono3py 4.13 and FourPhonon 1.3, with our own scripts for the force constants", "known_error": "In our test of r²SCAN near 300 K on 44 crystals that are bonded in three dimensions, it lay typically 13% above single crystals' measured values and 50% above polycrystals', and one in ten was off by a factor of 2. None of those was a metal or a magnet, or held hydrogen."}, "notes": ["The crystal is taken as perfectly ordered, and any mixing of its elements on one kind of site, as in a solid solution, would usually lower the conductivity, and greatly if their masses differ widely.", "The conductivity is a mean over directions, for the perfect lattice as it is at 0 K, whether or not that survives to this temperature.", "The force constants were fitted to the forces in 70 randomly displaced supercells, with Born charges found by perturbation theory with PBEsol+U, on the crystal as relaxed in that, with a U of 6.2 eV on Ni and 6.2 eV on W.", "The forces are those of the antiferromagnetic state that was calculated, at 0 K. Heat that the spins carry is left out, and so is their scattering of phonons. That scattering would lower the lattice's part, above all where the spins are disordered. In our test at 300 K, MnF₂, MnO and MnTe, and NiO and Fe₂O₃ with a U, came out at 0.7 to 1.4 times their measured conductivities, but Cr₂O₃ at 3.4 times.", "The strongest bonds set the cubic forces' share, which says little of a loosely held atom.", "The carriers' medians are weighted by the heat that each mode carries, and that of the free path needn't be the product of the other two. These medians follow whichever modes still carry the heat, so more scattering can raise them.", "Branches are counted from the lowest at each wavevector.", "The phonons' mesh has 1,089 wavevectors, and a listed mode's share of the heat is that of all its equivalent wavevectors together. The modes nearest Γ also stand for the longer waves that the mesh misses, so their shares, and those of the lowest frequencies, depend on the mesh.", "Tunnelling between branches is in the conductivity, and is left out of the shares of the heat and of the medians.", "An element's sites are numbered in the order in which the structure lists them.", "The heat capacity and the diffusivity too are the vibrations' alone.", "Wavevectors q are in the reciprocal axes of the conventional cell.", "The values leave out spin–orbit coupling.", "The remaining notes are on the crystal's structure and ground state.", "In our tests on oxides of divalent Mn or Ni, the gap in r²SCAN with a U was mostly too narrow, by up to 1.8 eV.", "With spin–orbit coupling a gap in r²SCAN+U is usually too narrow, so it needn't be nearer the real one than the gap without.", "r²SCAN+U can choose the wrong magnetic order, or give one to a crystal that really has none."], "structure": {"cell": {"a": 5.115, "c": 13.802}, "sites": [["Mg", "3a", 0, 0, 0], ["Mg", "3a", 0, 0, 0.5016], ["Ni", "3a", 0, 0, 0.2099], ["W", "3a", 0, 0, 0.7054], ["O", "9b", 0.0322, 0.3341, 0.7731], ["O", "9b", 0.0453, 0.6769, 0.2793]], "relaxed_in": "r²SCAN+U (U = 2.4 eV on Ni and 3 eV on W)", "starting_structure": "a calculated one from the Alexandria database"}, "values": {"conductivity_W_per_m_K": 7.1, "conductivity_by_axis_W_per_m_K": {"a": 7.0, "b": 7.0, "c": 7.1}, "isotopically_pure_conductivity_W_per_m_K": 7.1, "conductivity_in_100_nm_grains_W_per_m_K": 4.1, "conductivity_by_axis_within_one_100_nm_grain_W_per_m_K": {"a": 4.1, "b": 4.1, "c": 3.9}, "frequency_below_which_heat_is_carried_in_100_nm_grains_cm-1": {"50%": 84, "90%": 201}, "percent_of_heat_by_the_lowest_three_branches_in_100_nm_grains": 85, "lattice_thermal_diffusivity_mm2_per_s": 2.4, "isochoric_heat_capacity_MJ_per_m3_K": 2.96, "heat_carriers": {"median_free_path_nm": 60, "median_speed_km_per_s": 3.6, "median_lifetime_ps": 15, "percent_of_heat_capacity_that_carries_half_the_heat": 0.4}, "frequency_below_which_heat_is_carried_cm-1": {"50%": 59, "90%": 122}, "percent_of_heat_by_frequency_cm-1": {"0 to 25": 5, "25 to 50": 33, "50 to 75": 25, "75 to 100": 17, "100 to 125": 11, "125 to 150": 2, "150 to 175": 1, "175 to 200": 2, "200 to 225": 0, "225 to 250": 1, "over 250": 5}, "percent_of_heat_by_branch": {"1": 25, "2": 37, "3": 30, "4": 1, "5": 1, "6": 1, "7 to 30": 5}, "modes_that_carry_the_most_heat": [{"branch": 3, "at": "q = (1/11, 0, 0)", "equivalent_wavevectors": 6, "frequency_cm-1": 47, "speed_km_per_s": 6.7, "lifetime_ps": 42, "percent_of_heat": 9.7}, {"branch": 2, "at": "q = (1/11, 0, 1/3)", "equivalent_wavevectors": 6, "frequency_cm-1": 40, "speed_km_per_s": 3.7, "lifetime_ps": 89, "percent_of_heat": 6.4}, {"branch": 3, "at": "q = (0, 0, 1/3)", "equivalent_wavevectors": 2, "frequency_cm-1": 52, "speed_km_per_s": 6.3, "lifetime_ps": 50, "percent_of_heat": 4.8}, {"branch": 1, "at": "q = (0, 1/11, 1/3)", "equivalent_wavevectors": 6, "frequency_cm-1": 39, "speed_km_per_s": 3.6, "lifetime_ps": 68, "percent_of_heat": 4.8}, {"branch": 1, "at": "q = (1/11, 0, 0)", "equivalent_wavevectors": 6, "frequency_cm-1": 24, "speed_km_per_s": 3.6, "lifetime_ps": 67, "percent_of_heat": 4.6}, {"branch": 2, "at": "q = (1/11, 0, 0)", "equivalent_wavevectors": 6, "frequency_cm-1": 27, "speed_km_per_s": 3.8, "lifetime_ps": 54, "percent_of_heat": 4.0}, {"branch": 2, "at": "q = (0, 1/11, 1/3)", "equivalent_wavevectors": 6, "frequency_cm-1": 40, "speed_km_per_s": 3.6, "lifetime_ps": 33, "percent_of_heat": 2.3}, {"branch": 3, "at": "q = (1/11, 0, 1/3)", "equivalent_wavevectors": 6, "frequency_cm-1": 69, "speed_km_per_s": 6.1, "lifetime_ps": 11, "percent_of_heat": 2.1}], "heat_capacity_weighted_anharmonic_linewidth_percent_of_frequency": 1.9, "cubic_forces_at_classical_thermal_displacements_percent_of_harmonic": 16, "four_phonon_percent_of_heat_carrying_phonons_scattering": 5, "tunnelling_percent_of_conductivity": 4}, "ground_state": {"method": "r²SCAN+U", "program": "dft", "energy_above_hull_meV_per_atom": 51, "magnetic_order": "antiferromagnetic"}, "notes_on_the_results": {"notes": ["The conductivity would be 5% higher without four-phonon scattering, and unchanged in the relaxation-time approximation.", "Our own correction for the longest sound waves, which phono3py's mesh samples poorly, gives 17% of the conductivity.", "The grains' walls are taken to scatter every phonon. The conductivity in grains includes 0.31 W/(m K) of tunnelling, which was calculated again with the walls' scattering added to the modes' widths. The values by axis within one grain include tunnelling.", "Tunnelling isn't calculated again for the mean values without four-phonon scattering and with one isotope of each element, but is held at 0.31 W/(m K).", "By the fitted force constants, the lowest optical mode at Γ is 181 cm⁻¹, moving the atoms mostly along c, with 40% of its kinetic energy on Mg (36% on Mg1), 32% on Ni and 25% on W; and the lowest mode of the waves that double the cell, at q = (0, 0, 3/2), is 101 cm⁻¹, moving the atoms mostly perpendicular to c, with 71% of its kinetic energy on W, 18% on O (11% on O1) and 10% on Mg. A mode can be low because its atoms are heavy, so these shares needn't show which atom is held most loosely.", "A separate calculation of its harmonic spectrum, by frozen waves, found no imaginary mode at its own wavevectors."]}, "run_times": {"this_property": ["Drawing of randomly displaced supercells: 3 s on 4 vCPUs (AMD EPYC).", "r²SCAN+U single point, 74 runs (spin-polarised): from 12 s (60 atoms, 6 k-points) to 51 s (100 atoms, 2×2×2 k-mesh) on 16 vCPUs (AMD EPYC), summing to 35 min.", "PBEsol+U single point (20 atoms, 49 k-points, spin-polarised): 11 s on 4 vCPUs (AMD EPYC).", "PBEsol+U single point (20 atoms, 242 k-points, spin-polarised): 16 s on 16 vCPUs (AMD EPYC).", "PBEsol+U relaxation (20 atoms, 49 k-points, spin-polarised, 6 steps): 8 s on 16 vCPUs (AMD EPYC).", "PBEsol+U single point with band energies, 3 runs (20 atoms, 242 k-points, spin-polarised): from 17 s (bands at 30 k-points) to 23 s (bands at 60 k-points) on 16 vCPUs (AMD EPYC), summing to 59 s.", "PBEsol+U DFPT permittivity and Born charges with their ground state (20 atoms, 49 k-points, further k-points of its own for the field's response, spin-polarised): 30 s on 16 vCPUs (AMD EPYC).", "phono3py and FourPhonon, phonon Boltzmann transport with three-phonon scattering and randomly sampled four-phonon processes, after a fit of force constants to given forces (10 atoms, 1,089 three-phonon q-points): 4.7 min on 16 vCPUs (AMD EPYC).", "Together these used 11 vCPU-hours."]}}